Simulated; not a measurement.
{"fragment": "NH3", "formula": "H3N", "face": "Al₃Ta(110)", "about": "Part of a network of reactions for the thermal atomic layer deposition of Al3Ta on itself. The slab was cut from the crystal at rev-vdW-DF2's lattice (a = 3.846, c = 8.550 Å), and is 8.1 Å thick, with its lowest 57% of atoms held and Al outermost. In rev-vdW-DF2 it had the lowest surface energy of 23 endings of 9 low-index faces that aren't polar, each in its smallest cell, at chemical potentials midway between those of the film's equilibria with its two neighbouring solids. In rev-vdW-DF2's tests of this slab with Cl, CO and an adatom, a finer k-mesh than the energies' moved an energy of adsorption by up to 0.01 eV (0.7%), a wider cell (where the site was the same) by 0.01 eV (0.6%), and more held layers by 0.04 eV (2.3%), where the percentages are of those energies' mean size.", "method": "Plane-wave PAW DFT. rev-vdW-DF2 made the structures and vibrations, from starts that learned potentials proposed, and r²SCAN+rVV10, optB88-vdW and RPBE are single points on those structures. optB88-vdW is close kin to rev-vdW-DF2, so their agreement shows little, and RPBE has no dispersion, so it binds large fragments too weakly. A star marks what is adsorbed. Each fragment is alone in its cell on a clean face, where a film that grows is crowded and rough. Energies are electronic, with no zero-point energy unless they say so. The slab is Al66Ta18, with its lowest 48 atoms held, in a cell of 1.40 nm² by 25 Å, with a dipole correction. Its k-mesh is 2×2 shifted for structures and 3×3 for energies, which are extrapolated from a Gaussian smearing of 0.2 eV. Each energy had a search for lower electronic states. rev-vdW-DF2's also tested for a magnet, and the other methods have spin only where it found one. Free molecules and solids were relaxed in rev-vdW-DF2 too, in cells and meshes of their own, and each method has one cutoff for them and the slab. Atoms count as bonded within 1.22 times the sum of their covalent radii plus 0.1 Å, and hollows of different stacking aren't told apart. Wavenumbers are with the slab held still, so by the reduced mass the stretch of a bond to one of its atoms is too low, by up to about half where that atom is much the lighter.", "search": "The learned potential PET-MAD relaxed 32 starts, which were made by docking it at random sites. It then tried 16 changes to the lowest. Another learned potential relaxed 96 more starts. DFT relaxed 1 of the proposed structures.", "known_errors": ["Against 9 binding energies of H, O and small molecules on Ru, Rh and Ir, derived from measurements, the mean absolute error was 0.33 eV (29% of the mean size) in rev-vdW-DF2, 0.49 (43%) in r²SCAN+rVV10, 0.33 (29%) in optB88-vdW and 0.29 (25%) in RPBE. In rev-vdW-DF2, all of them were too strong. RPBE's error is mostly that of NH₃ and two alkanes, which it binds too weakly or not at all. In rev-vdW-DF2, 7 differences between them of over 0.2 eV (0.61 on average) were 25% off, and 100% had the right sign. So rev-vdW-DF2 missed our pass mark (0.2 eV and 25%, with differences under 50% off and 85% right in sign). Trends between faces are barely tested. No measured case had a halogen, a precursor or a large ligand, or was on Mo or a compound.", "A random 75 early fragments were searched again, about three times as hard and from another seed. In rev-vdW-DF2 that found a state over 0.1 eV lower (3% of a mean formation energy) in 6 of them, by at most 0.8 eV. The larger ones among them had had about 50 to 65 starts on PET-MAD, where later ones have 112."], "adsorption_energy_eV": {"reaction": "NH3(g) → NH3*", "rev-vdW-DF2": -0.86, "r²SCAN+rVV10": -0.96, "optB88-vdW": -0.86, "RPBE": -0.55, "range": "0.41 eV, 51% of their mean size (0.10 eV without RPBE)", "signs": "agree"}, "desorption": {"about": "Whole, by detailed balance with an ideal gas, assuming that every collision sticks with no barrier, on 15 sites a nm². It may react sooner. The adsorbate's atoms vibrate harmonically on a rigid slab, with imaginary modes and those under 50 cm⁻¹ raised to that, which understates the entropy of what is loosely bound.", "°C": [200, 300, 400], "rev-vdW-DF2_zero_point_change_on_adsorbing_eV": 0.1, "free_energy_of_adsorption_at_10_Pa_eV": {"rev-vdW-DF2": [0.22, 0.43, 0.64], "r²SCAN+rVV10": [0.13, 0.34, 0.54], "optB88-vdW": [0.22, 0.43, 0.64], "RPBE": [0.54, 0.75, 0.96]}, "log10_rate_constant_per_s": {"rev-vdW-DF2": [6.7, 8.0, 9.0], "r²SCAN+rVV10": [5.7, 7.2, 8.3], "optB88-vdW": [6.7, 8.1, 9.0], "RPBE": [10.1, 10.8, 11.4], "range": [4.4, 3.6, 3.1], "range_without_RPBE": [1.0, 0.9, 0.7]}}, "in_rev-vdW-DF2": {"bonded": "N to 1 Al", "bonds_to_the_slab_Å": {"N1–Al(s)": [2.1]}, "own_bonds_Å": {"N1–H2": 1.03, "N1–H3": 1.03, "N1–H4": 1.03}, "bader_charge_e": -0.05, "bader_charges_e": {"N1": -1.2, "H2": 0.38, "H3": 0.39, "H4": 0.38}, "work_function_eV": {"clean": 4.01, "with_it": 3.33}, "largest_move_of_a_slab_atom_Å": 0.11, "wavenumbers_cm-1": "14i 58 122 293 562 583 1192 1580 1584 3291 3410 3415", "structure_Å": "N1 0.00 0.00 2.21; H2 0.93 -0.19 2.61; H3 -0.31 0.91 2.57; H4 -0.65 -0.72 2.55; Al(s) 0.03 0.02 0.11"}, "run_times": ["a search for a fragment's poses with the learned potential PET-MAD (88 atoms): 133 s on 16 vCPUs (Intel Xeon).", "relaxations with a learned potential, and not DFT (88 atoms): 11 s on one shared H100.", "rev-vdW-DF2 relaxation of a slab, 2 runs (84 to 88 atoms): 35 to 92 s each on 16 vCPUs (AMD EPYC, Intel Xeon).", "rev-vdW-DF2 single point on a slab, with a search for lower electronic states, 3 runs (84 to 88 atoms): 18 to 240 s each on 16 vCPUs (AMD EPYC).", "r²SCAN+rVV10 single point on a slab, with a search for lower electronic states, 2 runs (84 to 88 atoms): 126 to 458 s each on 16 vCPUs (AMD EPYC, Intel Xeon).", "optB88-vdW single point on a slab, with a search for lower electronic states, 2 runs (84 to 88 atoms): 29 to 68 s each on 16 vCPUs (AMD EPYC, Intel Xeon).", "RPBE single point on a slab, with a search for lower electronic states, 2 runs (84 to 88 atoms): 28 to 32 s each on 16 vCPUs (AMD EPYC).", "rev-vdW-DF2 force constants of an adsorbate by finite differences in the DFT code (88 atoms): 351 s on 16 vCPUs (AMD EPYC)."]}